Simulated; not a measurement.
{"fragment": "Ta(CH3O)3(NH2)", "formula": "TaC3H11NO3", "face": "ε-TaN(10-11)", "about": "Part of a network of reactions for the thermal atomic layer deposition of TaN on itself. The slab was cut from the crystal at rev-vdW-DF2's lattice (a = 5.210, c = 2.913 Å), and is 9.2 Å thick, with its lowest 58% of atoms held and N outermost. In rev-vdW-DF2 it had the lowest surface energy of 12 endings with the film's own formula, of 4 low-index faces that aren't polar, each in its smallest cell. In rev-vdW-DF2's tests of this slab with Cl, CO and an adatom, a finer k-mesh than the energies' moved an energy of adsorption by up to 0.02 eV (0.7%), a wider cell (where the site was the same) by 0.006 eV (0.3%), and more held layers by 0.03 eV (1.1%), where the percentages are of those energies' mean size. Vibrations are taken on a rigid slab, so by the reduced mass the stretch of a bond to one of its N, other than H's, can be a quarter or more too low. The film is taken to be this form of the crystal, though it may grow in another, or be amorphous.", "method": "Plane-wave PAW DFT. rev-vdW-DF2 made the structures and vibrations, from starts that learned potentials proposed, and r²SCAN+rVV10, optB88-vdW and RPBE are single points on those structures. optB88-vdW is close kin to rev-vdW-DF2, so their agreement shows little, and RPBE has no dispersion, so it binds large fragments too weakly. A star marks what is adsorbed. Each fragment is alone in its cell on a clean face, where a film that grows is crowded and rough. Energies are electronic, with no zero-point energy unless they say so. The slab is Ta48N48, with its lowest 56 atoms held, in a cell of 1.12 nm² by 27.5 Å, with a dipole correction. Its k-mesh is 2×2 shifted for structures and 3×3 shifted for energies, which are extrapolated from a Gaussian smearing of 0.2 eV. Each energy had a search for lower electronic states. rev-vdW-DF2's also tested for a magnet, and the other methods have spin only where it found one. Free molecules and solids were relaxed in rev-vdW-DF2 too, in cells and meshes of their own, and each method has one cutoff for them and the slab. Atoms count as bonded within 1.22 times the sum of their covalent radii plus 0.1 Å, and hollows of different stacking aren't told apart. Wavenumbers are with the slab held still, so by the reduced mass the stretch of a bond to one of its atoms is too low, by up to about half where that atom is much the lighter.", "search": "The learned potential PET-MAD relaxed 112 starts, which were made by docking it at random sites. It then tried 96 changes to the lowest. Another learned potential relaxed 144 more starts. DFT relaxed 5 of the proposed structures.", "known_errors": ["Against 9 binding energies of H, O and small molecules on Ru, Rh and Ir, derived from measurements, the mean absolute error was 0.33 eV (29% of the mean size) in rev-vdW-DF2, 0.49 (43%) in r²SCAN+rVV10, 0.33 (29%) in optB88-vdW and 0.29 (25%) in RPBE. In rev-vdW-DF2, all of them were too strong. RPBE's error is mostly that of NH₃ and two alkanes, which it binds too weakly or not at all. In rev-vdW-DF2, 7 differences between them of over 0.2 eV (0.61 on average) were 25% off, and 100% had the right sign. So rev-vdW-DF2 missed our pass mark (0.2 eV and 25%, with differences under 50% off and 85% right in sign). Trends between faces are barely tested. No measured case had a halogen, a precursor or a large ligand, or was on Mo or a compound.", "In all 26 whole reactions that were checked against tabulated enthalpies (of metal halides, carbonyls and RuO₄), all four methods put the way from the gaseous precursor to the film too far uphill, by a mean 1.6 to 1.9 eV a molecule (47% to 57% of the mean size). Their spread doesn't show this error, and how it's shared among the steps is unknown.", "A random 75 early fragments were searched again, about three times as hard and from another seed. In rev-vdW-DF2 that found a state over 0.1 eV lower (3% of a mean formation energy) in 6 of them, by at most 0.8 eV. The larger ones among them had had about 50 to 65 starts on PET-MAD, where later ones have 112."], "first_starts_that_became_something_else_on_PET-MAD": {"Ta(CH3O)2(NH2)* + CH3O*": 5, "Ta(CH3O)3* + NH2*": 3}, "formation_energy_eV": {"reaction": "Ta(solid) + 3 CH4(g) + 3 H2O(g) + NH3(g) → Ta(CH3O)3(NH2)* + 5 H2(g)", "rev-vdW-DF2": -3.55, "r²SCAN+rVV10": -3.79, "optB88-vdW": -4.07, "RPBE": -0.84, "range": "3.23 eV, 105% of their mean size (0.52 eV without RPBE)", "signs": "agree"}, "in_rev-vdW-DF2": {"bonded": "Ta to 1 N and 4 Ta; O to 1 Ta (×2); N to 1 Ta", "bonds_to_the_slab_Å": {"Ta1–N(s)": [2.19], "Ta1–Ta(s)": [2.78, 3.04, 3.31, 3.34], "O6–Ta(s)": [2.09], "O16–Ta(s)": [2.13], "N17–Ta(s)": [2.19]}, "own_bonds_Å": {"Ta1–O6": 2.18, "C2–O6": 1.44, "Ta1–O11": 1.9, "C7–O11": 1.41, "Ta1–O16": 2.07, "C12–O16": 1.43, "Ta1–N17": 2.18}, "bader_charge_e": -0.49, "bader_charges_e": {"Ta1": 1.9, "C2": 0.47, "O6": -1.18, "C7": 0.51, "O11": -1.12, "C12": 0.48, "O16": -1.16, "N17": -1.26}, "work_function_eV": {"clean": 4.28, "with_it": 3.1}, "d_band_centre_of_the_bonded_atoms_when_clean_eV": 0.9, "largest_move_of_a_slab_atom_Å": 0.16, "wavenumbers_cm-1": "59 62 85 90 96 105 119 131 146 157 173 181 197 222 253 267 303 320 337 391 416 471 491 510 628 688 793 987 996 1070 1120 1127 1129 1135 1141 1154 1403 1410 1412 1418 1426 1429 1432 1433 1448 1490 2833 2910 2919 2937 2975 2988 2992 3006 3016 3361 3455", "poses_and_their_eV_above_it_on_the_structures_mesh": [["Ta to 1 N and 4 Ta; O to 1 Ta (×2); N to 1 Ta", 0.0], ["Ta to 1 N and 4 Ta; O to 1 Ta (×2); N to 1 Ta", 0.07], ["Ta to 1 N and 4 Ta; O to 1 Ta (×2); N to 1 Ta", 0.1], ["Ta to 1 N and 4 Ta; O to 1 Ta (×3)", 0.39], ["Ta to 2 N and 4 Ta; O to 1 Ta (×2); N to 2 Ta", 0.51]], "structure_Å": "Ta1 0.00 0.00 1.35; C2 -0.05 2.94 2.67; H3 0.88 3.49 2.47; H4 -0.87 3.66 2.84; H5 0.07 2.30 3.56; O6 -0.39 2.13 1.53; C7 2.82 0.11 2.75; H8 3.26 -0.50 1.93; H9 3.06 -0.38 3.71; H10 3.26 1.12 2.74; O11 1.42 0.19 2.60; C12 -2.79 0.71 2.44; H13 -3.75 0.19 2.53; H14 -2.98 1.79 2.31; H15 -2.20 0.55 3.37; O16 -2.07 0.19 1.32; N17 -0.71 -2.04 1.64; H18 -1.66 -2.17 2.01; H19 -0.07 -2.66 2.15; Ta(s) 0.87 0.24 -1.28; Ta(s) -2.54 0.19 -0.76; Ta(s) -0.41 -2.38 -0.50; Ta(s) -0.33 2.79 -0.45; N(s) 1.28 -1.29 0.13"}, "run_times": ["a search for a fragment's poses with the learned potential PET-MAD (115 atoms): 1,204 s on 16 vCPUs (Intel Xeon).", "relaxations with a learned potential, and not DFT (115 atoms): 48 s on one shared H100.", "rev-vdW-DF2 relaxation of a slab, 6 runs (96 to 115 atoms): 72 to 2,120 s each on 16 vCPUs (AMD EPYC, Intel Xeon).", "rev-vdW-DF2 single point on a slab, with a search for lower electronic states, 3 runs (96 to 115 atoms): 88 to 1,281 s each on 16 vCPUs (AMD EPYC, Intel Xeon).", "r²SCAN+rVV10 single point on a slab, with a search for lower electronic states, 2 runs (96 to 115 atoms): 280 to 314 s each on 16 vCPUs (AMD EPYC).", "optB88-vdW single point on a slab, with a search for lower electronic states, 2 runs (96 to 115 atoms): 127 to 216 s each on 16 vCPUs (Intel Xeon).", "RPBE single point on a slab, with a search for lower electronic states, 2 runs (96 to 115 atoms): 103 to 242 s each on 16 vCPUs (Intel Xeon).", "rev-vdW-DF2 force constants of an adsorbate by finite differences in the DFT code, 4 runs (115 atoms): 827 to 1,467 s each on 16 vCPUs (AMD EPYC, Intel Xeon)."]}